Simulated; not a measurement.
{"formula": "LaBSe3", "space_group": "Pna2_1", "property": "band gap", "method": {"name": "HSE06, without phonons or spin–orbit coupling, but for the values that name the coupling", "program": "dft", "known_error": "In our tests on 150 semiconductors to which it gave 1 to 4 eV, HSE06 missed the measured gap by 0.3 eV on average, and was up to about 1 eV too narrow in ionic ones."}, "notes": ["HSE06's band edges were sought on its k-mesh, at points where the ground state's bands lie at or near their edges, and where its own levels pointed to a narrower gap. So a place that symmetry doesn't fix is usually taken from those bands, and is only rough.", "Coordinates of k are in the reciprocal axes of the conventional cell."], "structure": {"cell": {"a": 8.108, "b": 6.341, "c": 9.466}, "sites": [["La", "4a", 0.1146, 0.0724, 0], ["B", "4a", 0.1463, 0.5983, 0.1705], ["Se", "4a", 0.0001, 0.5964, 0.0085], ["Se", "4a", 0.175, 0.8422, 0.2949], ["Se", "4a", 0.2013, 0.8634, 0.703]], "relaxed_in": "r²SCAN", "starting_structure": "a calculated one from the Open Quantum Materials Database"}, "values": {"band_gap_eV": 2.78, "gap_type": "indirect", "valence_top_at": "Γ", "conduction_bottom_at": "near k = (0.27, 0.23, 0)", "least_direct_gap_eV": 2.86, "least_direct_gap_at": "Γ", "band_gap_with_spin_orbit_eV": 2.74}, "ground_state": {"method": "r²SCAN", "program": "dft", "energy_above_hull_meV_per_atom": 39, "band_gap_eV": 2.23, "magnetic_order": "none"}, "notes_on_the_results": {"notes": ["The gap with spin–orbit coupling is HSE06's, less the 0.04 eV that the coupling takes from the gap in r²SCAN on this structure."]}, "run_times": {"this_property": ["HSE06 single point with band energies (20 atoms, 24 k-points, bands at 7 k-points): 2.1 min on 16 vCPUs (AMD EPYC).", "r²SCAN+SOC single point with band energies (20 atoms, 24 k-points, with a search for the band edges over many further k-points): 3.3 min on 16 vCPUs (AMD EPYC).", "Together these used 87 vCPU-minutes.", "Of these, the runs added for a study of the band edges with spin–orbit coupling (methods run: r²SCAN+SOC) used 53 vCPU-minutes.", "A calculation may also rest on runs that weren't added for it."]}}